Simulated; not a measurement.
{"formula": "Ra2NpO2(PO4)2", "space_group": "C2/m", "property": "band gap", "method": {"name": "HSE06, without phonons or spin–orbit coupling", "program": "dft", "known_error": "We have no test on such magnets, and in our tests on four magnetic dioxides of actinides HSE06 missed the measured gap by 0.3 eV on average."}, "notes": ["Spin–orbit coupling, which is left out, splits a partly filled f shell, and may change this gap markedly.", "Coordinates of k are in the reciprocal axes of the conventional cell.", "The remaining notes are on the crystal's structure and ground state.", "Nearly all the compounds of Ra from which the hull is built are copies of like elements' compounds, so a missing competing phase is likelier than usual.", "A partly filled 5f shell has several states in r²SCAN, and a calculation can end in one that is up to 0.1 eV per atom above the lowest, with another gap and another ranking of the magnetic orders.", "The ground state's moments on neptunium are the spins alone, without the orbital moments that spin–orbit coupling brings. The real moments on neptunium, and their order, may be quite different, or they may vanish.", "r²SCAN puts the filled 5f levels of neptunium too high and the empty ones too low, so the real gap may be much wider than r²SCAN's, as it was by 1.5 to 2 eV in our tests of three dioxides.", "r²SCAN can choose the wrong magnetic order, or give one to a crystal that really has none."], "caution": "The crystal's structure or ground state is in some doubt; see the notes after the results.", "values": {"band_gap_eV": 3.68, "gap_type": "direct", "valence_top_at": "zone-boundary point k = (0.5, 0.5, −0.5)", "conduction_bottom_at": "zone-boundary point k = (0.5, 0.5, −0.5)", "least_direct_gap_eV": 3.68, "band_gap_with_spin_orbit_eV": null, "sizes_of_the_largest_moments_within_atomic_spheres_μB": {"Np": 0.8}}, "structure": {"cell": {"a": 12.837, "b": 5.483, "c": 7.206, "beta": 102.46}, "sites": [["Ra", "4i", 0.3367, 0, 0.2925], ["Np", "2a", 0, 0, 0], ["P", "4i", 0.3565, 0, 0.7781], ["O", "4i", 0.0324, 0, 0.7731], ["O", "4i", 0.2482, 0, 0.6415], ["O", "4i", 0.448, 0, 0.6761], ["O", "8j", 0.1358, 0.2744, 0.0853]], "relaxed_in": "r²SCAN", "starting_structure": "a guess, made by putting other elements into another crystal's structure, with its cell estimated from like compounds, by learned potentials and a fit to DFT's volumes"}, "ground_state": {"method": "r²SCAN", "program": "dft", "energy_above_hull_meV_per_atom": 0, "band_gap_eV": 1.49, "band_gap_with_spin_orbit_eV": 1.09, "magnetic_order": "ferromagnetic", "kind_of_order_is_decided_in_this_method": false}, "notes_on_the_results": {"notes": ["Both edges belong to the majority spin.", "The valence bands are as high at Γ, to within 0.01 eV.", "HSE06 with spin–orbit coupling isn't set up here for magnets. The change that the coupling makes in r²SCAN would leave a gap of 3.28 eV, but what it does to this partly filled shell there needn't hold in HSE06.", "The remaining notes are on the crystal's structure and ground state.", "The magnetic order is undecided, since the lowest states are too close to rank with confidence.", "The gap depends on the order: in r²SCAN and on the same k-points, another state, with opposed spins and no net moment, has a gap that is 0.06 eV wider."]}, "run_times": {"this_property": ["HSE06 single point with band energies, 2 runs (15 atoms, 36 k-points, bands at 5 k-points, spin-polarised): 6.4 to 9.2 min each on 32 vCPUs (Intel Xeon).", "PBEsol+U single point, 2 runs (15 atoms, 15 k-points, spin-polarised): 9 to 11 s each on 4 vCPUs (Intel Xeon).", "PBEsol+U search for the lowest filling of the orbitals (15 atoms, 15 k-points, spin-polarised, light settings): 26 s on 4 vCPUs (Intel Xeon).", "Together these used 8.4 vCPU-hours."]}}